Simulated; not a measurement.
{"formula": "BaSrCa2Pd", "space_group": "P4/mmm", "property": "orbital make-up of the electronic states", "method": {"name": "r²SCAN, with Löwdin's projections of the states", "program": "our DFT code", "known_error": "In our tests on 61 crystals, our DFT code and VASP agreed within 0.05 eV on a centre and 1 point on a share nine times in ten, but another choice of orbitals often changes a share by 10 to 60% of itself, and typically moves a centre by 0.1 eV, or by 0.3 for an early metal's d and 0.7 for a metal's p."}, "notes": ["Our DFT code projects the states on free atoms' orbitals, made orthogonal by Löwdin's method, and our own script averages over energy, so counts and shares are approximate.", "A shell's centre is the mean energy of the middle 80% of its filled states, over all its element's atoms, and its marks are the means around their 10% and 90% points. Its count includes its share of the bonds, so a formally empty shell has one too.", "Energies are from the Fermi level, and states are counted down to −12 eV, or −17 for Ba 5p. A shell may have gaps between its marks, so its centre is a mean and needn't be a level. Weight in a distant band can pull a mark far out, and the centre too.", "Densities of states are of both spins, and are converged to about 5%, except beside narrow peaks and in dips. Those at the Fermi level are averaged over about 0.1 eV, so beside a steep edge they take in its tail.", "The rest of the states lies in shells that aren't named, such as most elements' outer s, or in no orbital, as between the atoms. Most metals' empty p shells aren't projected on, so their neighbours' counts and shares take in part of that weight.", "The empty d shells of Ba, Sr and Ca are projected on for the shares, and not for the counts.", "The d shells of Ba, Sr and Ca are wide enough to take in part of the neighbours' states, so their weight at the Fermi level can be too high.", "These states are calculated without spin–orbit coupling, which would split Ba 5p."], "structure": {"cell": {"a": 5.852, "c": 6.188}, "sites": [["Ba", "1a", 0, 0, 0], ["Sr", "1c", 0.5, 0.5, 0], ["Ca", "2e", 0, 0.5, 0.5], ["Pd", "1b", 0, 0, 0.5]], "relaxed_in": "r²SCAN", "starting_structure": "a calculated one from the Alexandria database"}, "values": {"filled_shells": {"Ba 5p": {"electrons_per_atom": 6.0, "centre_eV": -14.05, "lower_mark_eV": -14.1, "upper_mark_eV": -14.0}, "Pd 4d": {"electrons_per_atom": 9.7, "centre_eV": -3.01, "lower_mark_eV": -3.2, "upper_mark_eV": -2.8}}, "states_at_the_fermi_level_per_eV_per_atom": 0.66, "mean_states_per_eV_per_atom_in_ranges_from_the_fermi_level": {"−1.5 to 0 eV": 0.63, "−0.3 to 0 eV": 0.75, "0 to 0.3 eV": 0.66, "0 to 1.5 eV": 1.26}, "shares_at_the_fermi_level_percent": {"Sr 4d": 25, "Ba 5d": 24, "Ca 3d": 22, "Pd 4d": 1, "the rest": 28}, "states_at_the_fermi_level_per_eV_per_atom_of_its_element": {"Ba 5d": 0.79, "Sr 4d": 0.83, "Ca 3d": 0.36, "Pd 4d": 0.047}}, "ground_state": {"method": "r²SCAN", "program": "our DFT code", "energy_above_hull_meV_per_atom": 58, "magnetic_order": "none"}, "notes_on_the_results": {"notes": ["Within 1.5 eV of the Fermi level the density of states, per eV and atom and averaged over about 0.1 eV, is highest (1.84) at +1.25 eV. Within 1.5 eV of the Fermi level it is lowest (0.22) at −1.20 eV."]}, "run_times": {"this_property": ["Our DFT code, r²SCAN single point with density of states, 2 runs (5 atoms, 6×6×6 k-mesh, 11×11×11 k-mesh for the density of states): 50 to 51 s each on 4 vCPUs (Intel Xeon).", "Of these, the runs added for the analysis of the shells (methods run: r²SCAN) used 3.4 vCPU-minutes.", "Of these, the runs added for the analysis of the Fermi level (methods run: r²SCAN) used 3.3 vCPU-minutes.", "A calculation may also rest on runs that weren't added for it."]}}